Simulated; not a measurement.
{"formula": "FeSi64", "space_group": "P-43m", "property": "effective masses", "method": {"name": "r²SCAN without spin–orbit coupling or phonons, as the bare bands' conductivity masses, averaged over each edge's carriers at 300 K", "program": "The DFT code and BoltzTraP2 26.3.1", "known_error": "We have no test on magnets, whose masses depend strongly on the functional."}, "notes": ["The distance to the next band is the least at one k-point, among the states within 0.1 eV of the edge.", "The masses are averaged over magnetic domains.", "The moments are held in their order, which a real crystal may have lost at 300 K. Another order, even of nearly the same energy, can halve or double a heavy mass.", "The calculated cell is nearly 64 copies of a smaller one. That folds the bands, so the next band can be the same one, brought from another wavevector.", "The remaining notes are on the crystal's structure and ground state.", "r²SCAN puts the magnetic metals Cr, Fe and Co too low in energy beside many of their compounds, so one that has been made can seem unstable, most of all where that element is among its competing phases.", "In an intermetallic compound, boride, carbide or silicide of a transition metal, the gap in r²SCAN can be too wide as well as too narrow.", "r²SCAN can choose the wrong magnetic order, or give one to a crystal that really has none."], "caution": "Some of these results are doubtful; see the notes after them.", "values": {"electron_mass_mₑ": 0.37, "electron_density_of_states_mass_mₑ": 0.69, "effective_density_of_conduction_states_at_300_K_per_cm3": 1.4e+19, "distance_to_the_next_conduction_band_of_its_spin_eV": 0.05, "hole_mass_mₑ": 2.9, "hole_density_of_states_mass_mₑ": 3.8, "effective_density_of_valence_states_at_300_K_per_cm3": 1.8e+20, "distance_to_the_next_valence_band_of_its_spin_eV": 0.0}, "structure": {"cell": {"a": 10.889}, "sites": [["Fe", "1a", 0, 0, 0], ["Si", "4e", 0.1267, 0.1267, 0.1267], ["Si", "4e", 0.2511, 0.2511, 0.2511], ["Si", "4e", 0.6249, 0.6249, 0.6249], ["Si", "4e", 0.7498, 0.7498, 0.7498], ["Si", "6f", 0.2505, 0, 0], ["Si", "6g", 0.25, 0.5, 0.5], ["Si", "12h", 0.2496, 0.5, 0], ["Si", "12i", 0.1252, 0.1252, 0.6255], ["Si", "12i", 0.3752, 0.3752, 0.1245]], "relaxed_in": "r²SCAN", "starting_structure": "a calculated one from the Open Quantum Materials Database"}, "ground_state": {"method": "r²SCAN", "program": "dft", "energy_above_hull_meV_per_atom": 37, "magnetic_order": "antiferromagnetic"}, "notes_on_the_results": {"notes": ["The gap of these bands, 0.49 eV, is well under HSE06's, 0.83, but HSE06 can overstate the gaps of such compounds, so either may be the nearer.", "The real crystal may be a metal, without these band edges."]}, "run_times": {"this_property": ["r²SCAN single point with band energies, 11 runs (130 atoms, 16 k-points, spin-polarised): from 7.2 min (bands at 8 k-points) to 20 min (bands at 124 k-points) on 16 vCPUs, summing to 2.9 h.", "BoltzTraP2, band interpolation and Boltzmann transport (130 atoms, 28 bands, 398 irreducible k-points): 4 s on 4 vCPUs (AMD EPYC).", "Together these used 46 vCPU-hours."]}}